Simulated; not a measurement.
{"formula": "InAlTe3", "space_group": "Cc", "property": "point defect", "of": {"defect": "F on Te's site", "site": ["Te", "4a", 0.3873, 0.4259, 0.6466]}, "method": {"name": "HSE06 supercell at one k-point, with the atoms held where r²SCAN+rVV10 left them after a search in PBEsol, and corrected for its size", "program": "VASP 6.6.1, with our DFT code for the band gap and the permittivities, and pydefect 0.10.1 for the correction", "known_error": "Twenty donors' levels were 0.13 eV from measured ones on average, but the eight deeper than 0.1 eV were 0.3 off and the worst 1.2; it binds localised holes less deeply than our study in r²SCAN, by up to 2 eV in the widest gaps."}, "notes": ["Charges from +1 to −1 were calculated, in a supercell of 50 atoms whose images lie 11.8 Å apart. There, at one mean-value k-point, away from Γ, VASP relaxed 13 defect structures with PBEsol, and then, with r²SCAN+rVV10, the best at each charge that the defect held. A relaxation stops, often at its first step in the second functional, once it is predicted to gain under 4 meV more in the first or 8 meV in the second, and that gain is counted. One that runs out of steps may have up to 50 meV left. The size correction (after Kumagai and Oba) uses a static permittivity of 10.4 to 13.3 by axis. Of three sites it is on the one that is lowest at a charge of +1, by 0.62 and 0.71 eV in PBEsol. Its other charges were started only there, and on another site its levels may differ.", "Only the nearest neighbours are listed, so longer bonds may be left out.", "The remaining notes are on the crystal's structure and ground state.", "The gap in r²SCAN+rVV10 is typically 20 to 30% too narrow, by our tests.", "With spin–orbit coupling a gap in r²SCAN+rVV10 is usually too narrow, so it needn't be nearer the real one than the gap without."], "structure": {"cell": {"a": 7.405, "b": 13.027, "c": 7.349, "beta": 106.73}, "sites": [["In", "4a", 0, 0.2481, 0], ["Al", "4a", 0.0296, 0.4167, 0.5079], ["Te", "4a", 0.3629, 0.0712, 0.6335], ["Te", "4a", 0.3873, 0.4259, 0.6466], ["Te", "4a", 0.4001, 0.2603, 0.0996]], "relaxed_in": "r²SCAN+rVV10", "starting_structure": "a calculated one, made by putting other elements into a structure from the Materials Project or the Crystallography Open Database and relaxing it with the learned potential PET-OMat"}, "values": {"host_band_gap_eV": 1.6, "stable_charges": [1, -1], "further_charges_may_be_stable": true, "transition_levels": [{"charges": "+1/-1", "above_valence_band_eV": 0.67, "below_conduction_band_eV": 0.93}]}, "ground_state": {"method": "r²SCAN+rVV10", "program": "our DFT code", "energy_above_hull_meV_per_atom": 0, "magnetic_order": "none"}, "notes_on_the_results": {"notes": ["VASP then ran HSE06 on four of the defect's structures and on the perfect cell, with the atoms held. Those are the states that were stable in r²SCAN or might become so, and the hybrid hasn't tested any other charge. The valence-band top is the perfect cell's highest level, moved by r²SCAN's step from its k-point to the true top, and the gap of 1.6 eV is HSE06's by our DFT code. These values leave out spin–orbit coupling, which narrows the ground state's gap by 0.14 eV.", "As the Fermi level rises through the gap, the defect's charge goes from +1 to −1. (+1/−1) lies 0.67 eV above the valence-band top and 0.93 eV below the conduction-band bottom. It takes more than one electron at once, but there the charge 0 lies 0.05 eV higher, so near that a negative U isn't shown.", "Counting from the valence-band top, the study from r²SCAN+rVV10's energies, in the same gap, has (+1/0) at 0.60 eV; (0/−1) at 0.62 eV. That study's energy at a charge of 0 isn't plain r²SCAN's, whose self-interaction tends to spread a carrier. The trapped hole's energy is taken from its orbital, as calculated in the same structure without that carrier.", "At a charge of +1, it has 1 Al at 1.74 Å and 1 In at 2.41 Å, where Te had 1 Al at 2.55 Å and 1 In at 2.74 Å, and lies 1.3 Å off the site. At a charge of −1, it has 1 Al at 1.69 Å and 1 In at 2.74 Å, where Te had 1 Al at 2.55 Å and 1 In at 2.74 Å, and lies 1.3 Å off the site, and one In atom has moved 0.9 Å towards the defect's site.", "With self-interaction taken out, the study in r²SCAN traps a hole 0.62 eV from the valence-band top, at a charge of 0. Methods can differ by half an eV or more on such a carrier, even on one structure."]}, "run_times": {"this_property": ["Our DFT code, r²SCAN single point, 2 runs (10 atoms): 8 s (3×3×3 k-mesh) and 29 s (5×5×5 k-mesh) on 4 vCPUs (Intel Xeon 6975P-C).", "Our DFT code, r²SCAN single point with band energies, 2 runs (10 atoms, 3×3×3 k-mesh): 10 s (bands at 26 k-points) and 93 s (bands at 79 k-points) on 4 vCPUs (AMD EPYC).", "Our DFT code, r²SCAN single point with band energies (10 atoms, 3×3×3 k-mesh, bands at 17 k-points): 6 s on 16 vCPUs (Intel Xeon).", "Our DFT code, HSE06 single point with band energies (10 atoms, 45 k-points, bands at 4 k-points): 2.6 min on 16 vCPUs (AMD EPYC).", "Our DFT code, r²SCAN single point with band energies (10 atoms, 4×4×4 k-mesh, bands at 4 k-points): 19 s on 4 vCPUs (AMD EPYC).", "Our DFT code, r²SCAN DFPT Γ-point phonons, permittivity and Born charges with their ground state (10 atoms, 45 k-points, 5×5×5 k-mesh for the density and further k-points of its own for the field's response): 2.6 min on 16 vCPUs (AMD EPYC).", "pydefect, finite-size charge corrections, 17 runs: 2 to 4 s each on 4 vCPUs (AMD EPYC), summing to 45 s.", "Its runs, timed or not, include those on the perfect crystal, and the semilocal search for the defect's structures."]}}